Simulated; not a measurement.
{"formula": "SrIn2P2", "space_group": "P6_3/mmc", "property": "infrared spectrum", "method": {"name": "r²SCAN+rVV10, from the harmonic vibrations at Γ and the Born charges, with the response to a field in r²SCAN", "program": "dft", "known_error": "In our tests of r²SCAN on 200 measured infrared and Raman lines of 41 crystals, half of the frequencies were within 1.6% and nine in ten within 7%, soft ones worst, but no intensity was compared with a measurement."}, "notes": ["By symmetry, the optical modes are 2A1g + 2E1g + 2E2g, seen in Raman spectra alone; 2A2u + 2E1u, seen in infrared spectra alone; and 2B1g + 3B2u + 3E2u, seen in neither.", "The lines are at their harmonic, transverse frequencies. Stability away from Γ wasn't calculated. Intensities are areas, averaged over directions and for a mole of the formula as it's written. A relative one has the largest as 100, and is null where symmetry forbids the line. Brackets give the direction of the field that is absorbed. Only the main shares of the kinetic energy are given. A line with no motion named may still stretch bonds."], "caution": "The crystal's structure or ground state is in some doubt; see the notes after the results.", "values": {"infrared_active_lines": 4, "strongest_line_cm-1": 262, "its_intensity_km_per_mol": 1691, "total_intensity_km_per_mol": 2564, "highest_polar_longitudinal_frequency_cm-1": 320, "lines": [{"frequency_cm-1": 36, "symmetry": "E2u", "relative_intensity": null, "raman_active": false, "kinetic_energy": "In 61%, Sr 25%"}, {"frequency_cm-1": 56, "symmetry": "E2g", "relative_intensity": null, "raman_active": true, "kinetic_energy": "In 87%"}, {"frequency_cm-1": 63, "symmetry": "E1g", "relative_intensity": null, "raman_active": true, "kinetic_energy": "In 89%"}, {"frequency_cm-1": 78, "symmetry": "B1g", "relative_intensity": null, "raman_active": false, "kinetic_energy": "In 88%"}, {"frequency_cm-1": 101, "symmetry": "B2u", "relative_intensity": null, "raman_active": false, "kinetic_energy": "Sr 60%, In 21%, P 19%"}, {"frequency_cm-1": 102, "symmetry": "E2u", "relative_intensity": null, "raman_active": false, "kinetic_energy": "Sr 71%, In 29%"}, {"frequency_cm-1": 103, "symmetry": "E1u (⊥ c)", "relative_intensity": 0, "raman_active": false, "kinetic_energy": "Sr 73%, In 27%"}, {"frequency_cm-1": 154, "symmetry": "A2u (∥ c)", "relative_intensity": 6, "raman_active": false, "kinetic_energy": "Sr 75%, In 25%"}, {"frequency_cm-1": 166, "symmetry": "A1g", "relative_intensity": null, "raman_active": true, "kinetic_energy": "In 79%, P 21%"}, {"frequency_cm-1": 194, "symmetry": "B2u", "relative_intensity": null, "raman_active": false, "kinetic_energy": "In 65%, Sr 32%"}, {"frequency_cm-1": 226, "symmetry": "A2u (∥ c)", "relative_intensity": 45, "raman_active": false, "kinetic_energy": "P 83%", "motion": "stretches In–P"}, {"frequency_cm-1": 261, "symmetry": "E2u", "relative_intensity": null, "raman_active": false, "kinetic_energy": "P 86%", "motion": "stretches In–P"}, {"frequency_cm-1": 262, "symmetry": "E1u (⊥ c)", "relative_intensity": 100, "raman_active": false, "kinetic_energy": "P 84%", "motion": "stretches In–P"}, {"frequency_cm-1": 265, "symmetry": "E1g", "relative_intensity": null, "raman_active": true, "kinetic_energy": "P 89%", "motion": "stretches In–P"}, {"frequency_cm-1": 266, "symmetry": "E2g", "relative_intensity": null, "raman_active": true, "kinetic_energy": "P 87%", "motion": "stretches In–P"}, {"frequency_cm-1": 278, "symmetry": "B1g", "relative_intensity": null, "raman_active": false, "kinetic_energy": "P 88%", "motion": "stretches In–P"}, {"frequency_cm-1": 282, "symmetry": "A1g", "relative_intensity": null, "raman_active": true, "kinetic_energy": "P 79%, In 21%", "motion": "stretches In–P"}, {"frequency_cm-1": 288, "symmetry": "B2u", "relative_intensity": null, "raman_active": false, "kinetic_energy": "P 78%"}]}, "structure": {"cell": {"a": 4.106, "c": 17.854}, "sites": [["Sr", "2a", 0, 0, 0], ["In", "4f", "1/3", "2/3", 0.1722], ["P", "4f", "1/3", "2/3", 0.6087]], "relaxed_in": "r²SCAN+rVV10", "starting_structure": "a measured one from the Crystallography Open Database"}, "ground_state": {"method": "r²SCAN+rVV10", "program": "dft", "energy_above_hull_meV_per_atom": 0, "magnetic_order": "none"}, "notes_on_the_results": {"notes": ["The Born charges, as means over directions and each element's atoms, are 2.68 for Sr, 1.99 for In and −3.33 for P.", "The remaining notes are on the crystal's structure and ground state.", "Learned potentials relaxed some other structures of this formula and put them higher, and DFT didn't calculate them, so one may still be lower.", "At its size, the gap in r²SCAN+rVV10 is typically 20 to 40% too narrow, by our tests, and can be under half the real one."]}, "run_times": {"this_property": ["r²SCAN+rVV10 finite-difference Γ-point phonons with their ground state (10 atoms, 243 k-points): 1.9 min on 16 vCPUs (AMD EPYC).", "r²SCAN DFPT permittivity and Born charges with their ground state (10 atoms, 243 k-points, 400-point k-mesh for the field's response in a reduced basis): 2.5 min on 16 vCPUs (AMD EPYC).", "Together these used 70 vCPU-minutes."]}}